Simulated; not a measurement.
{"material": "CoGa₃ on 3C-SiC(110)", "family": "contacts to silicon carbide", "design": {"semiconductor": "3C-SiC", "face": "(110)", "contact": "CoGa3"}, "name": "CoGa₃ on 3C-SiC(110)", "semiconductor": "3C-SiC", "semiconductor_face": "(110)", "contact": "CoGa3", "contact_structure": "relaxed from COD 1536084", "contact_space_group": "P4_2/mnm", "spin": "none, so any magnetic order is left out", "terminating_element": null, "segregated_element": null, "method": "Periodic cells of alternating semiconductor and contact, each with two interfaces and its own orientation of the contact, which takes the strain. The learned potential PET-MAD chose each cell's endings and arrangement. Our DFT code then relaxed all but the semiconductor's middle in r²SCAN (PAW, 480 eV). A barrier joins r²SCAN's Fermi level to the bulk's HSE06 band edges through the electrostatic potential in that middle, with spin–orbit coupling in the valence edge. It and the interface energy are means of the cell's two interfaces. The interface energy is against the bulk semiconductor and the strained contact, whose strain energy is the learned potential's, at the chemical potentials given, which are in the middle of any range that is left free, and against the pure element for any added atoms. That with no reservoir has each cell at the potentials that favour it least, of those that the two crystals allow. A relaxation has settled once its forces are under 0.12 eV/Å and the next step promises under 0.03 eV, or once they are under 0.35 eV/Å and two steps have gained under 0.03 eV.", "check_against_measurements": {"summary": "This method failed its comparison with measurements on such contacts. Against 8 published barriers of cleanly laid or reacted contacts on bare 6H-SiC, it was 0.39 eV off (root mean square), and 0.18 eV too high on average. Seven more, on oxygen-covered 3C-SiC, were 0.71 eV too low. Over all 15, the difference between two contacts was 0.51 eV off, which is worse than the 0.41 eV of predicting none, and had the right sign in only 12 of 23 pairs that differ by 0.2 eV or more. Most compounds, and interface energies, are unchecked. The calculated gaps are 0.11 to 0.14 eV under the measured ones in Hara's thesis (Kyoto University). So these values are this method's, and aren't known to be a real contact's.", "properties": {}}, "notes": ["every interface is clean and at 0 K; the search lets the outer 3 to 4 Å of each crystal mix, which for a reactive metal can take up most or all of the contact, as that may be only 11 Å thick", "the search is short and can miss the lowest arrangement, and the barriers have no image lowering or band bending", "the k-mesh is shifted to leave out the zone's centre, so states at a band's very edge aren't sampled; a negative barrier means that the Fermi level lies in the band, and its size is rough", "VASP supplied the band edges' small steps from the k-mesh to the true extrema, and the spin–orbit shift"], "electron_barrier_eV": 0.78, "hole_barrier_eV": 1.44, "hse06_band_gap_eV": 2.22, "interface_energy_J_per_m2": 2.16, "interface_energy_with_no_reservoir_J_per_m2": 2.26, "values_are": "means over the cells", "cells_without_a_result": 0, "barrier_standard_error_eV": 0.26, "barrier_standard_error_is": "from these cells' scatter", "chemical_potentials_against_the_elements_eV": {"Si": -0.36, "C": -0.36, "Co": -0.39, "Ga": -0.13}, "cells": [{"contact_face": "(101)", "contact_strains_percent": [-0.4, -2.1], "area_angstrom2": 53.6, "formula": "C56Co16Ga42Si56", "electron_barrier_eV": 0.52, "hole_barrier_eV": 1.7, "interface_energy_J_per_m2": 2.14, "k_mesh": [4, 4, 1], "largest_force_eV_per_angstrom": 0.082, "relaxation_settled": true, "thickest_mixed_layer_angstrom": 0.0, "contact_atoms": 58, "contact_atoms_over_3.6_angstrom_from_the_semiconductors": 38, "structure_from_the_learned_potential": {"lattice_angstrom": [[6.157, 0.0, 0.0], [0.0, 8.707, 0.0], [0.003, -3.039, 38.187]], "species": ["Ga", "Ga", "Ga", "Ga", "Co", "Co", "Ga", "Ga", "Ga", "Ga", "Co", "Co", "Ga", "Ga", "C", "C", "Si", "Si", "C", "C", "Si", "Si", "C", "C", "Si", "Si", "Si", "Si", "C", "C", "Si", "C", "Si", "C", "Si", "C", "Si", "C", "Si", "C", "Si", "C", "Si", "C", "Si", "C", "Si", "C", "Si", "C", "Si", "C", "Si", "C", "Si", "C", "Si", "C", "Si", "C", "Si", "C", "Si", "C", "Si", "C", "Si", "C", "Si", "C", "Si", "C", "Si", "C", "Si", "C", "Si", "C", "Si", "C", "Si", "C", "Si", "C", "Si", "C", "Si", "C", "Si", "C", "Si", "C", "Si", "C", "Si", "Si", "Si", "Si", "C", "C", "C", "C", "Si", "Si", "C", "C", "Si", "Si", "C", "C", "C", "C", "Si", "Si", "C", "C", "Si", "Si", "Si", "Si", "Si", "Si", "C", "C", "C", "C", "Co", "Co", "Ga", "Ga", "Ga", "Ga", "Ga", "Ga", "Co", "Co", "Ga", "Ga", "Ga", "Ga", "Ga", "Ga", "Co", "Co", "Ga", "Ga", "Ga", "Ga", "Ga", "Ga", "Co", "Co", "Ga", "Ga", "Ga", "Ga", "Ga", "Ga", "Co", "Co", "Ga", "Ga", "Ga", "Ga", "Ga", "Ga", "Co", "Co", "Ga", "Ga"], "cartesian_positions_angstrom": [[3.233, 5.158, -13.213], [5.998, 0.805, -13.213], [4.044, 2.575, -12.489], [5.194, 6.922, -12.491], [2.177, 3.84, -11.726], [0.898, 8.195, -11.727], [1.466, 1.706, -11.318], [1.612, 6.061, -11.313], [2.773, 8.507, -10.201], [0.301, 4.156, -10.198], [5.687, 6.429, -10.18], [3.539, 2.074, -10.177], [5.431, 0.297, -10.162], [3.802, 4.653, -10.163], [3.264, 3.323, -8.479], [5.971, 7.678, -8.477], [1.734, 2.239, -8.441], [1.344, 6.594, -8.439], [0.163, 3.209, -8.426], [2.914, 7.563, -8.426], [4.766, 2.223, -8.35], [4.47, 6.58, -8.348], [1.562, 1.083, -6.954], [1.517, 5.436, -6.954], [6.146, 0.013, -6.955], [3.09, 4.365, -6.957], [3.061, -0.013, -6.935], [0.018, 4.34, -6.935], [4.617, 1.072, -6.897], [4.618, 5.426, -6.898], [4.629, 6.534, -5.375], [3.066, 3.272, -5.403], [4.607, 2.18, -5.375], [3.085, 7.614, -5.388], [1.543, 6.531, -5.392], [6.15, 3.26, -5.388], [1.536, 2.178, -5.392], [6.17, 7.625, -5.403], [0.0, 0.0, -3.848], [4.618, 5.442, -3.848], [0.0, 4.354, -3.848], [4.618, 1.088, -3.848], [3.079, 0.0, -3.848], [1.539, 5.442, -3.848], [3.079, 4.354, -3.848], [1.539, 1.088, -3.848], [1.539, 2.177, -2.309], [0.0, 7.619, -2.309], [1.539, 6.531, -2.309], [0.0, 3.265, -2.309], [4.618, 2.177, -2.309], [3.079, 7.619, -2.309], [4.618, 6.531, -2.309], [3.079, 3.265, -2.309], [3.079, 4.354, -0.77], [1.539, 1.088, -0.77], [3.079, 0.0, -0.77], [1.539, 5.442, -0.77], [6.157, 4.354, -0.77], [4.618, 1.088, -0.77], [6.157, 0.0, -0.77], [4.618, 5.442, -0.77], [4.618, 6.531, 0.77], [3.079, 3.265, 0.77], [4.618, 2.177, 0.77], [3.079, 7.619, 0.77], [1.539, 6.531, 0.77], [0.0, 3.265, 0.77], [1.539, 2.177, 0.77], [0.0, 7.619, 0.77], [0.0, 0.0, 2.309], [4.618, 5.442, 2.309], [0.0, 4.354, 2.309], [4.618, 1.088, 2.309], [3.079, 0.0, 2.309], [1.539, 5.442, 2.309], [3.079, 4.354, 2.309], [1.539, 1.088, 2.309], [1.539, 2.177, 3.848], [0.0, 7.619, 3.848], [1.539, 6.531, 3.848], [0.0, 3.265, 3.848], [4.618, 2.177, 3.848], [3.079, 7.619, 3.848], [4.618, 6.531, 3.848], [3.079, 3.265, 3.848], [3.078, 4.354, 5.386], [1.539, 1.088, 5.39], [3.078, -0.0, 5.389], [1.539, 5.442, 5.39], [0.0, 4.353, 5.39], [4.618, 1.088, 5.392], [-0.0, 0.0, 5.386], [4.618, 5.442, 5.392], [1.539, 6.529, 6.93], [1.54, 2.175, 6.93], [4.618, 2.175, 6.934], [4.617, 6.529, 6.934], [-0.001, 7.616, 6.925], [3.079, 3.263, 6.924], [-0.0, 3.263, 6.934], [3.078, 7.617, 6.934], [-0.001, -0.001, 8.456], [3.08, 4.354, 8.456], [1.538, 5.44, 8.476], [1.539, 1.086, 8.476], [6.153, 4.355, 8.469], [3.082, 0.001, 8.469], [4.616, 5.442, 8.482], [4.619, 1.088, 8.482], [3.076, 3.247, 9.99], [0.001, 7.6, 9.992], [1.547, 6.543, 10.016], [1.532, 2.189, 10.016], [3.084, 7.598, 10.018], [6.151, 3.243, 10.018], [4.628, 6.52, 10.051], [4.607, 2.165, 10.051], [3.098, 4.422, 11.424], [6.136, 0.068, 11.427], [3.025, 0.06, 11.467], [0.051, 4.412, 11.468], [1.541, 1.122, 11.494], [1.536, 5.475, 11.495], [4.65, 5.385, 11.534], [4.583, 1.032, 11.536], [1.196, 0.169, 13.253], [1.888, 4.523, 13.256], [2.181, 2.251, 13.334], [0.902, 6.605, 13.337], [4.205, 5.655, 13.602], [5.028, 1.301, 13.607], [6.057, 3.66, 13.989], [3.18, 8.014, 13.991], [5.321, 7.717, 14.598], [3.918, 3.362, 14.601], [0.949, 0.145, 15.621], [2.132, 4.496, 15.622], [6.126, 6.15, 16.021], [3.117, 1.792, 16.021], [4.096, 8.039, 16.594], [5.15, 3.683, 16.593], [0.955, 4.809, 17.646], [2.129, 0.454, 17.649], [2.137, 6.794, 17.91], [0.947, 2.441, 17.911], [3.072, 4.174, 18.344], [0.011, 8.524, 18.35], [5.231, 5.894, 18.699], [4.005, 1.541, 18.703], [5.195, 3.513, 19.039], [4.046, 7.866, 19.04], [0.932, 4.595, 20.102], [2.149, 0.235, 20.104], [3.072, 6.378, 20.527], [0.011, 2.029, 20.53], [4.066, 3.849, 21.076], [5.175, 8.201, 21.076], [0.951, 0.594, 22.087], [2.133, 4.945, 22.088], [2.146, 2.579, 22.416], [0.939, 6.935, 22.415], [3.033, 8.682, 22.905], [0.049, 4.323, 22.904], [5.233, 1.696, 23.111], [4.003, 6.051, 23.112], [5.162, 8.036, 23.521], [4.078, 3.683, 23.524], [0.853, 0.41, 24.619], [2.229, 4.765, 24.619]]}, "structure_relaxed_in_r2scan": {"lattice_angstrom": [[6.157, 0.0, 0.0], [0.0, 8.707, 0.0], [0.002, -3.054, 38.212]], "species": ["Ga", "Ga", "Ga", "Ga", "Co", "Co", "Ga", "Ga", "Ga", "Ga", "Co", "Co", "Ga", "Ga", "C", "C", "Si", "Si", "C", "C", "Si", "Si", "C", "C", "Si", "Si", "Si", "Si", "C", "C", "Si", "C", "Si", "C", "Si", "C", "Si", "C", "Si", "C", "Si", "C", "Si", "C", "Si", "C", "Si", "C", "Si", "C", "Si", "C", "Si", "C", "Si", "C", "Si", "C", "Si", "C", "Si", "C", "Si", "C", "Si", "C", "Si", "C", "Si", "C", "Si", "C", "Si", "C", "Si", "C", "Si", "C", "Si", "C", "Si", "C", "Si", "C", "Si", "C", "Si", "C", "Si", "C", "Si", "C", "Si", "C", "Si", "Si", "Si", "Si", "C", "C", "C", "C", "Si", "Si", "C", "C", "Si", "Si", "C", "C", "C", "C", "Si", "Si", "C", "C", "Si", "Si", "Si", "Si", "Si", "Si", "C", "C", "C", "C", "Co", "Co", "Ga", "Ga", "Ga", "Ga", "Ga", "Ga", "Co", "Co", "Ga", "Ga", "Ga", "Ga", "Ga", "Ga", "Co", "Co", "Ga", "Ga", "Ga", "Ga", "Ga", "Ga", "Co", "Co", "Ga", "Ga", "Ga", "Ga", "Ga", "Ga", "Co", "Co", "Ga", "Ga", "Ga", "Ga", "Ga", "Ga", "Co", "Co", "Ga", "Ga"], "cartesian_positions_angstrom": [[3.223, 5.178, -13.184], [6.01, 0.824, -13.184], [4.088, 2.627, -12.435], [5.147, 6.98, -12.436], [2.176, 3.834, -11.732], [0.9, 8.188, -11.732], [1.473, 1.693, -11.294], [1.604, 6.047, -11.293], [2.772, 8.474, -10.222], [0.304, 4.12, -10.223], [5.725, 6.445, -10.16], [3.51, 2.091, -10.16], [5.377, 0.27, -10.19], [3.856, 4.624, -10.19], [3.296, 3.348, -8.487], [5.938, 7.701, -8.487], [1.771, 2.238, -8.438], [1.306, 6.591, -8.438], [0.188, 3.195, -8.431], [2.888, 7.549, -8.43], [4.787, 2.216, -8.367], [4.447, 6.569, -8.367], [1.567, 1.082, -6.946], [1.511, 5.436, -6.946], [6.138, 0.02, -6.955], [3.096, 4.373, -6.955], [3.055, -0.024, -6.936], [0.023, 4.33, -6.936], [4.608, 1.077, -6.9], [4.626, 5.431, -6.9], [4.633, 6.534, -5.378], [3.065, 3.276, -5.401], [4.603, 2.18, -5.378], [3.088, 7.612, -5.385], [1.543, 6.531, -5.394], [6.147, 3.259, -5.385], [1.535, 2.178, -5.394], [6.17, 7.631, -5.401], [0.0, 0.0, -3.848], [4.618, 5.442, -3.848], [0.0, 4.354, -3.848], [4.618, 1.088, -3.848], [3.079, 0.0, -3.848], [1.539, 5.442, -3.848], [3.079, 4.354, -3.848], [1.539, 1.088, -3.848], [1.539, 2.177, -2.309], [0.0, 7.619, -2.309], [1.539, 6.531, -2.309], [0.0, 3.265, -2.309], [4.618, 2.177, -2.309], [3.079, 7.619, -2.309], [4.618, 6.531, -2.309], [3.079, 3.265, -2.309], [3.079, 4.354, -0.77], [1.539, 1.088, -0.77], [3.079, 0.0, -0.77], [1.539, 5.442, -0.77], [6.157, 4.354, -0.77], [4.618, 1.088, -0.77], [6.157, 0.0, -0.77], [4.618, 5.442, -0.77], [4.618, 6.531, 0.77], [3.079, 3.265, 0.77], [4.618, 2.177, 0.77], [3.079, 7.619, 0.77], [1.539, 6.531, 0.77], [0.0, 3.265, 0.77], [1.539, 2.177, 0.77], [0.0, 7.619, 0.77], [0.0, 0.0, 2.309], [4.618, 5.442, 2.309], [0.0, 4.354, 2.309], [4.618, 1.088, 2.309], [3.079, 0.0, 2.309], [1.539, 5.442, 2.309], [3.079, 4.354, 2.309], [1.539, 1.088, 2.309], [1.539, 2.177, 3.848], [0.0, 7.619, 3.848], [1.539, 6.531, 3.848], [0.0, 3.265, 3.848], [4.618, 2.177, 3.848], [3.079, 7.619, 3.848], [4.618, 6.531, 3.848], [3.079, 3.265, 3.848], [3.079, 4.355, 5.387], [1.54, 1.09, 5.389], [3.079, 0.0, 5.391], [1.539, 5.444, 5.389], [-0.0, 4.354, 5.391], [4.617, 1.091, 5.391], [-0.0, 0.001, 5.387], [4.618, 5.444, 5.391], [1.538, 6.531, 6.93], [1.54, 2.178, 6.931], [4.617, 2.179, 6.934], [4.618, 6.533, 6.934], [0.0, 7.622, 6.925], [3.078, 3.268, 6.925], [-0.0, 3.267, 6.934], [3.079, 7.621, 6.934], [-0.002, 0.006, 8.46], [3.081, 4.36, 8.46], [1.539, 5.446, 8.472], [1.54, 1.092, 8.472], [6.151, 4.363, 8.47], [3.084, 0.009, 8.471], [4.616, 5.452, 8.478], [4.62, 1.098, 8.478], [3.073, 3.254, 9.99], [0.006, 7.608, 9.991], [1.554, 6.554, 10.007], [1.525, 2.2, 10.007], [3.086, 7.607, 10.013], [6.15, 3.253, 10.013], [4.63, 6.522, 10.048], [4.606, 2.168, 10.048], [3.1, 4.417, 11.442], [6.136, 0.064, 11.442], [3.012, 0.072, 11.462], [0.068, 4.426, 11.461], [1.524, 1.137, 11.486], [1.556, 5.49, 11.485], [4.658, 5.389, 11.546], [4.578, 1.036, 11.546], [1.228, 0.179, 13.254], [1.852, 4.534, 13.255], [2.176, 2.276, 13.283], [0.904, 6.63, 13.284], [4.201, 5.642, 13.621], [5.035, 1.289, 13.62], [6.047, 3.636, 13.97], [3.19, 7.989, 13.969], [5.319, 7.728, 14.593], [3.918, 3.374, 14.593], [0.929, 0.124, 15.616], [2.151, 4.476, 15.616], [6.118, 6.071, 15.903], [3.122, 1.717, 15.905], [4.128, 8.041, 16.586], [5.112, 3.686, 16.586], [0.953, 4.815, 17.631], [2.129, 0.461, 17.631], [2.106, 6.81, 17.934], [0.976, 2.456, 17.934], [3.074, 4.196, 18.337], [0.009, 8.55, 18.339], [5.259, 5.918, 18.699], [3.98, 1.564, 18.7], [5.195, 3.518, 19.034], [4.044, 7.872, 19.034], [0.92, 4.597, 20.119], [2.162, 0.241, 20.119], [3.078, 6.364, 20.527], [0.005, 2.012, 20.527], [4.06, 3.817, 21.079], [5.179, 8.17, 21.08], [0.946, 0.563, 22.095], [2.137, 4.916, 22.095], [2.158, 2.545, 22.422], [0.926, 6.899, 22.424], [3.011, 8.639, 22.979], [0.071, 4.284, 22.977], [5.217, 1.672, 23.104], [4.022, 6.026, 23.104], [5.156, 8.014, 23.564], [4.084, 3.66, 23.565], [0.852, 0.394, 24.649], [2.23, 4.748, 24.649]]}}, {"contact_face": "(110)", "contact_strains_percent": [-0.4, -3.8], "area_angstrom2": 53.6, "formula": "C48Co12Ga32Si48", "electron_barrier_eV": 1.04, "hole_barrier_eV": 1.18, "interface_energy_J_per_m2": 2.19, "k_mesh": [4, 4, 1], "largest_force_eV_per_angstrom": 0.119, "relaxation_settled": true, "thickest_mixed_layer_angstrom": 0.0, "contact_atoms": 44, "contact_atoms_over_3.6_angstrom_from_the_semiconductors": 26, "structure_from_the_learned_potential": {"lattice_angstrom": [[6.157, 0.0, 0.0], [0.0, 8.707, 0.0], [-1.534, -2.177, 31.003]], "species": ["Ga", "Ga", "Co", "Co", "Co", "Ga", "Ga", "Ga", "Ga", "Ga", "Ga", "Co", "Si", "Si", "C", "C", "Si", "Si", "C", "C", "C", "C", "Si", "Si", "Si", "Si", "C", "C", "Si", "C", "Si", "C", "Si", "C", "Si", "C", "Si", "C", "Si", "C", "Si", "C", "Si", "C", "Si", "C", "Si", "C", "Si", "C", "Si", "C", "Si", "C", "Si", "C", "Si", "C", "Si", "C", "Si", "C", "Si", "C", "Si", "C", "Si", "C", "Si", "C", "Si", "C", "Si", "C", "Si", "C", "Si", "C", "Si", "C", "Si", "C", "Si", "C", "Si", "C", "Si", "C", "Si", "C", "Si", "C", "C", "C", "Si", "Si", "Si", "Si", "C", "C", "C", "C", "Si", "Si", "C", "C", "Si", "Si", "Co", "Ga", "Ga", "Ga", "Ga", "Ga", "Ga", "Co", "Co", "Co", "Ga", "Ga", "Ga", "Ga", "Ga", "Ga", "Co", "Ga", "Ga", "Ga", "Co", "Ga", "Ga", "Co", "Ga", "Ga", "Ga", "Co", "Ga", "Ga", "Ga", "Ga"], "cartesian_positions_angstrom": [[0.072, 8.589, -12.467], [3.012, 8.591, -12.46], [4.616, 4.225, -12.417], [1.541, 7.245, -11.149], [1.54, 1.31, -11.0], [3.13, 2.958, -10.91], [6.101, 2.957, -10.916], [3.176, 5.687, -10.902], [6.058, 5.692, -10.898], [5.934, 0.069, -9.948], [3.302, 0.078, -9.941], [4.618, 4.327, -9.732], [1.538, 2.238, -8.641], [1.54, 6.679, -8.544], [3.148, 3.255, -8.5], [6.085, 3.253, -8.498], [4.618, 6.432, -8.409], [4.615, 2.159, -8.353], [3.136, 7.589, -8.365], [6.101, 7.588, -8.364], [1.539, 5.434, -7.044], [1.539, 1.112, -7.008], [3.085, 4.346, -6.971], [-0.006, 4.346, -6.97], [3.075, -0.0, -6.902], [0.003, 0.0, -6.902], [4.617, 1.058, -6.862], [4.618, 5.412, -6.855], [4.618, 6.534, -5.371], [3.068, 3.271, -5.397], [4.618, 2.197, -5.371], [3.068, 7.614, -5.372], [1.539, 6.516, -5.421], [6.167, 3.271, -5.397], [1.539, 2.18, -5.417], [6.167, 7.615, -5.373], [0.0, 0.0, -3.848], [4.618, 5.442, -3.848], [0.0, 4.354, -3.848], [4.618, 1.088, -3.848], [3.079, 0.0, -3.848], [1.539, 5.442, -3.848], [3.079, 4.354, -3.848], [1.539, 1.088, -3.848], [1.539, 2.177, -2.309], [0.0, 7.619, -2.309], [1.539, 6.531, -2.309], [0.0, 3.265, -2.309], [4.618, 2.177, -2.309], [3.079, 7.619, -2.309], [4.618, 6.531, -2.309], [3.079, 3.265, -2.309], [3.079, 4.354, -0.77], [1.539, 1.088, -0.77], [3.079, 0.0, -0.77], [1.539, 5.442, -0.77], [6.157, 4.354, -0.77], [4.618, 1.088, -0.77], [6.157, 0.0, -0.77], [4.618, 5.442, -0.77], [4.618, 6.531, 0.77], [3.079, 3.265, 0.77], [4.618, 2.177, 0.77], [3.079, 7.619, 0.77], [1.539, 6.531, 0.77], [0.0, 3.265, 0.77], [1.539, 2.177, 0.77], [0.0, 7.619, 0.77], [0.0, 0.0, 2.309], [4.618, 5.442, 2.309], [0.0, 4.354, 2.309], [4.618, 1.088, 2.309], [3.079, 0.0, 2.309], [1.539, 5.442, 2.309], [3.079, 4.354, 2.309], [1.539, 1.088, 2.309], [1.539, 2.177, 3.848], [0.0, 7.619, 3.848], [1.539, 6.531, 3.848], [0.0, 3.265, 3.848], [4.618, 2.177, 3.848], [3.079, 7.619, 3.848], [4.618, 6.531, 3.848], [3.079, 3.265, 3.848], [3.079, 4.356, 5.372], [1.529, 1.093, 5.396], [3.078, 0.02, 5.372], [1.529, 5.436, 5.371], [-0.0, 4.338, 5.421], [4.628, 1.094, 5.396], [-0.0, 0.002, 5.418], [4.628, 5.437, 5.372], [3.079, 3.233, 6.856], [3.078, 7.587, 6.86], [1.536, 6.529, 6.902], [4.621, 6.53, 6.902], [1.545, 2.169, 6.971], [4.613, 2.168, 6.971], [0.0, 7.641, 7.006], [0.001, 3.257, 7.043], [4.561, 5.41, 8.363], [1.595, 5.41, 8.366], [3.077, -0.023, 8.353], [3.078, 4.257, 8.409], [1.61, 1.075, 8.498], [4.547, 1.072, 8.498], [-0.0, 4.498, 8.546], [0.0, 0.056, 8.638], [3.079, 2.149, 9.728], [1.772, 6.619, 9.936], [4.401, 6.604, 9.943], [4.522, 3.511, 10.897], [1.639, 3.512, 10.903], [4.568, 0.781, 10.914], [1.589, 0.785, 10.914], [0.005, 7.836, 10.998], [0.002, 5.067, 11.145], [3.08, 2.046, 12.41], [1.479, 6.41, 12.454], [4.694, 6.413, 12.466], [3.083, 8.595, 13.282], [3.082, 4.238, 13.243], [0.004, 4.148, 13.266], [0.004, 8.656, 13.228], [3.082, 6.418, 14.147], [1.527, 2.049, 14.164], [4.636, 2.05, 14.165], [1.596, 5.068, 15.5], [0.004, 3.393, 15.5], [1.573, 7.723, 15.501], [4.563, 5.065, 15.5], [0.004, 0.703, 15.501], [4.591, 7.723, 15.501], [1.532, 2.05, 16.83], [4.631, 2.05, 16.832], [3.082, 6.418, 16.851], [3.081, 4.236, 17.754], [3.081, 8.596, 17.721], [0.003, 8.667, 17.781], [0.004, 4.14, 17.741]]}, "structure_relaxed_in_r2scan": {"lattice_angstrom": [[6.157, 0.0, 0.0], [0.0, 8.707, 0.0], [-1.537, -2.204, 31.073]], "species": ["Ga", "Ga", "Co", "Co", "Co", "Ga", "Ga", "Ga", "Ga", "Ga", "Ga", "Co", "Si", "Si", "C", "C", "Si", "Si", "C", "C", "C", "C", "Si", "Si", "Si", "Si", "C", "C", "Si", "C", "Si", "C", "Si", "C", "Si", "C", "Si", "C", "Si", "C", "Si", "C", "Si", "C", "Si", "C", "Si", "C", "Si", "C", "Si", "C", "Si", "C", "Si", "C", "Si", "C", "Si", "C", "Si", "C", "Si", "C", "Si", "C", "Si", "C", "Si", "C", "Si", "C", "Si", "C", "Si", "C", "Si", "C", "Si", "C", "Si", "C", "Si", "C", "Si", "C", "Si", "C", "Si", "C", "Si", "C", "C", "C", "Si", "Si", "Si", "Si", "C", "C", "C", "C", "Si", "Si", "C", "C", "Si", "Si", "Co", "Ga", "Ga", "Ga", "Ga", "Ga", "Ga", "Co", "Co", "Co", "Ga", "Ga", "Ga", "Ga", "Ga", "Ga", "Co", "Ga", "Ga", "Ga", "Co", "Ga", "Ga", "Co", "Ga", "Ga", "Ga", "Co", "Ga", "Ga", "Ga", "Ga"], "cartesian_positions_angstrom": [[0.1, 8.621, -12.497], [2.982, 8.621, -12.494], [4.618, 4.265, -12.469], [1.54, 7.258, -11.143], [1.54, 1.323, -11.022], [3.175, 2.928, -10.909], [6.061, 2.928, -10.91], [3.175, 5.693, -10.927], [6.063, 5.693, -10.925], [5.958, 0.099, -9.95], [3.281, 0.102, -9.948], [4.619, 4.349, -9.773], [1.539, 2.226, -8.624], [1.539, 6.682, -8.544], [3.142, 3.244, -8.479], [6.093, 3.244, -8.48], [4.618, 6.423, -8.44], [4.617, 2.184, -8.315], [3.133, 7.601, -8.378], [6.102, 7.601, -8.377], [1.539, 5.441, -7.041], [1.539, 1.103, -6.998], [3.084, 4.352, -6.96], [-0.006, 4.352, -6.96], [3.075, -0.008, -6.893], [0.003, -0.008, -6.893], [4.618, 1.048, -6.872], [4.618, 5.418, -6.864], [4.618, 6.53, -5.37], [3.069, 3.272, -5.396], [4.618, 2.197, -5.37], [3.069, 7.611, -5.37], [1.539, 6.519, -5.413], [6.167, 3.271, -5.396], [1.539, 2.179, -5.413], [6.166, 7.612, -5.37], [0.0, 0.0, -3.848], [4.618, 5.442, -3.848], [0.0, 4.354, -3.848], [4.618, 1.088, -3.848], [3.079, 0.0, -3.848], [1.539, 5.442, -3.848], [3.079, 4.354, -3.848], [1.539, 1.088, -3.848], [1.539, 2.177, -2.309], [0.0, 7.619, -2.309], [1.539, 6.531, -2.309], [0.0, 3.265, -2.309], [4.618, 2.177, -2.309], [3.079, 7.619, -2.309], [4.618, 6.531, -2.309], [3.079, 3.265, -2.309], [3.079, 4.354, -0.77], [1.539, 1.088, -0.77], [3.079, 0.0, -0.77], [1.539, 5.442, -0.77], [6.157, 4.354, -0.77], [4.618, 1.088, -0.77], [6.157, 0.0, -0.77], [4.618, 5.442, -0.77], [4.618, 6.531, 0.77], [3.079, 3.265, 0.77], [4.618, 2.177, 0.77], [3.079, 7.619, 0.77], [1.539, 6.531, 0.77], [0.0, 3.265, 0.77], [1.539, 2.177, 0.77], [0.0, 7.619, 0.77], [0.0, 0.0, 2.309], [4.618, 5.442, 2.309], [0.0, 4.354, 2.309], [4.618, 1.088, 2.309], [3.079, 0.0, 2.309], [1.539, 5.442, 2.309], [3.079, 4.354, 2.309], [1.539, 1.088, 2.309], [1.539, 2.177, 3.848], [0.0, 7.619, 3.848], [1.539, 6.531, 3.848], [0.0, 3.265, 3.848], [4.618, 2.177, 3.848], [3.079, 7.619, 3.848], [4.618, 6.531, 3.848], [3.079, 3.265, 3.848], [3.079, 4.353, 5.369], [1.53, 1.094, 5.395], [3.079, 0.019, 5.368], [1.53, 5.433, 5.368], [-0.0, 4.341, 5.412], [4.628, 1.094, 5.395], [0.0, 0.001, 5.412], [4.627, 5.433, 5.368], [3.079, 3.239, 6.86], [3.079, 7.576, 6.869], [1.536, 6.521, 6.89], [4.621, 6.521, 6.89], [1.545, 2.173, 6.958], [4.612, 2.173, 6.958], [0.0, 7.631, 6.994], [-0.0, 3.262, 7.039], [4.563, 5.421, 8.372], [1.595, 5.421, 8.372], [3.078, 0.005, 8.312], [3.079, 4.243, 8.435], [1.602, 1.065, 8.475], [4.555, 1.063, 8.476], [0.0, 4.503, 8.543], [0.001, 0.044, 8.62], [3.08, 2.166, 9.763], [1.745, 6.627, 9.942], [4.419, 6.623, 9.944], [4.525, 3.506, 10.913], [1.639, 3.507, 10.917], [4.524, 0.742, 10.898], [1.636, 0.743, 10.898], [0.002, 7.843, 11.011], [0.003, 5.069, 11.13], [3.082, 2.069, 12.454], [1.446, 6.426, 12.482], [4.722, 6.428, 12.486], [3.082, 8.614, 13.309], [3.082, 4.249, 13.279], [0.003, 4.142, 13.252], [0.004, 8.75, 13.203], [3.082, 6.437, 14.171], [1.523, 2.066, 14.189], [4.641, 2.065, 14.189], [1.586, 5.085, 15.526], [0.003, 3.411, 15.527], [1.562, 7.737, 15.528], [4.575, 5.083, 15.527], [0.004, 0.706, 15.527], [4.602, 7.737, 15.527], [1.524, 2.06, 16.864], [4.64, 2.06, 16.865], [3.082, 6.431, 16.886], [3.081, 4.241, 17.775], [3.081, 8.608, 17.747], [0.003, 8.743, 17.855], [0.003, 4.135, 17.803]]}}], "notes_on_the_results": {"notes": ["the search could add or remove atoms at the chemical potentials given, as if from a reservoir, and the interface energy includes what that gained; had the two crystals been their only source, with pure elements left over, the same cells would give 2.26 J/m², or less if those elements reacted in turn"]}, "run_times": ["structure search with the learned potential PET-MAD, 2 runs (140 to 170 atoms): 607 to 623 s each on 16 vCPUs (Intel Xeon).", "r²SCAN relaxation in our DFT code, 2 runs (140 to 170 atoms): 103 to 105 s each on 16 vCPUs (Intel Xeon).", "r²SCAN single point in our DFT code (170 atoms): 1,062 s on 16 vCPUs (Intel Xeon).", "r²SCAN single point in our DFT code (140 atoms): 194 s on 16 vCPUs (Intel Xeon)."]}